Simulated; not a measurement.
{"formula": "Mg6Ni16Si7", "space_group": "Fm-3m", "property": "electric field gradients and quadrupole couplings", "method": {"name": "r²SCAN", "program": "our DFT code", "known_error": "In our tests on 74 crystals, 83 quadrupole couplings of various elements lay typically 10% from the measured ones, and within 25% four times in five, though small ones can be far off."}, "notes": ["The gradients are for atoms at rest. Vzz is the tensor's principal value of largest size. A coupling is the size of eQVzz/h, for the isotope's tabulated quadrupole moment Q (Stone, IAEA, INDC(NDS)-0833, 2021). A site's number counts its element's sites in the structure's order."], "caution": "Some of these results are doubtful; see the notes after them.", "values": {"sites": {"Mg": {"Vzz_1e21_V_per_m2": 1.02, "asymmetry": 0.0, "Vzz_axis": "along ⟨100⟩", "isotope": "25Mg", "quadrupole_coupling_size_MHz": 4.92, "highest_NQR_line_MHz": 1.48}, "Ni1": {"Vzz_1e21_V_per_m2": -1.41, "asymmetry": 0.0, "isotope": "61Ni", "quadrupole_coupling_size_MHz": 5.53, "highest_NQR_line_MHz": 2.77}, "Ni2": {"Vzz_1e21_V_per_m2": null}, "Si1": {"Vzz_1e21_V_per_m2": 0.0}, "Si2": {"Vzz_1e21_V_per_m2": -3.5, "asymmetry": 0.15}}}, "structure": {"cell": {"a": 11.206}, "sites": [["Mg", "24e", 0.2951, 0, 0], ["Ni", "32f", 0.118, 0.118, 0.118], ["Ni", "32f", 0.3314, 0.3314, 0.3314], ["Si", "4a", 0, 0, 0], ["Si", "24d", 0, 0.25, 0.25]], "relaxed_in": "r²SCAN", "starting_structure": "a calculated one from the Materials Project"}, "ground_state": {"method": "r²SCAN", "program": "our DFT code", "energy_above_hull_meV_per_atom": 0, "magnetic_order": "none"}, "notes_on_the_results": {"notes": ["In 10²¹ V/m², Vzz comes out as +0.08 (asymmetry 0.00) at Ni2. That isn't given as a value, since it changes much with the k-points.", "Among the atoms of Mg, Vzz lies along 3 different directions.", "The gradient at Ni1 is less sure than the known error says. In our repeats of gradients over 0.3 × 10²¹ V/m² that passed our other checks, our DFT code's and VASP's sizes differed by over a quarter at 17 of 48 sites of Ni and 12 of 44 of Ir, against 4% of all others.", "At Ni1 and Si2, a coarser mesh of k-points may change the gradient by up to a quarter, or by 0.04 × 10²¹ V/m² where it is small."]}, "run_times": {"this_property": ["Our DFT code, r²SCAN single point with electric field gradients (29 atoms, 7×7×7 k-mesh): 11 s on 16 vCPUs (AMD EPYC).", "Our DFT code, r²SCAN single point with electric field gradients (29 atoms, 6×6×6 k-mesh): 31 s on 4 vCPUs (AMD EPYC).", "Together these used 5.0 vCPU-minutes."]}}